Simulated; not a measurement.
{"formula": "Y11Ni4In9", "space_group": "Cmmm", "property": "surface energy and work function", "of": {"face": "(0 1 0)", "terminations": ["half a plane of In, with 2 In at 0.61 Å beneath it as cut", "half a plane of In, with 2 Y at 1.45 Å beneath it as cut"]}, "method": {"name": "r²SCAN on a slab", "program": "dft", "known_error": "In our r²SCAN tests, work functions were 0.2 eV too low on average and up to 0.7 (37 faces of 16 crystals), and five elements' mean surface energies within 21% of measurement; compounds' are untested."}, "notes": ["The slab was started in the crystal's magnetic order, and no other was tried at the face.", "The surface stress is rough: in our test on one face of a metal, it went from 0.8 to 1.9 N/m with the mesh and the thickness.", "The cut leaves half of one plane on each side, and a face that ends in a whole plane can have very different values.", "The cut breaks 30.5 Y–In (3.16 to 3.44 Å), 3.8 Y–Y (3.52 Å) and 1.9 Ni–In (2.99 Å) bonds per nm², for the two new faces together.", "The slab's two sides differ, so its energy and stress are their means, and any pair of numbers is in the order of the terminations.", "The slab is bare and stoichiometric. A learned potential (PET-OMat) chose its cut and starting positions, from which r²SCAN relaxed it, with its middle held. A reconstruction may have been missed, and no other thickness was tried."], "structure": {"cell": {"a": 14.408, "b": 21.645, "c": 3.638}, "sites": [["Y", "2a", 0, 0, 0], ["Y", "4g", 0.3124, 0, 0], ["Y", "4i", 0, 0.1611, 0], ["Y", "4i", 0, 0.3746, 0], ["Y", "8p", 0.2477, 0.1686, 0], ["Ni", "8q", 0.1522, 0.3987, 0.5], ["In", "2c", 0.5, 0, 0.5], ["In", "8q", 0.1044, 0.2642, 0.5], ["In", "8q", 0.149, 0.0707, 0.5]], "relaxed_in": "r²SCAN", "starting_structure": "a calculated one from the Materials Project", "slab": {"atoms": 48, "thickness_A": 10.8, "surface_cell": {"a": 3.64, "b": 28.82, "gamma": 90.0}}}, "values": {"mean_surface_energy_J_per_m2": 1.26, "work_function_eV": [4.17, 3.64], "mean_tensile_surface_stress_averaged_over_directions_N_per_m": 0.4, "outer_atoms_move_out_from_slab_middle_A": [{"In": -0.25}, {"In": -0.1}]}, "ground_state": {"method": "r²SCAN", "program": "dft", "energy_above_hull_meV_per_atom": 0, "magnetic_order": "none"}, "notes_on_the_results": {"notes": ["Another cut of this face gives 1.25 J/m², as the mean of its two sides.", "Another cut of this face gives 1.26 J/m²."]}, "run_times": {"this_property": ["The learned potential PET-OMat, first guess at the structure, which DFT may not use (24 atoms): 12 s on 4 vCPUs (AMD EPYC).", "The learned potential PET-OMat, screening and relaxations of candidate slabs, 3 runs (at most 96 atoms): from 60 s (1 face) to 3.4 min (11 faces) on 16 vCPUs (AMD EPYC), summing to 5.6 min.", "r²SCAN relaxation in a fixed cell, 7 runs (spin-polarised, cell with vacuum, 5 steps): from 96 s (24 atoms, 30 k-points) to 13 min (48 atoms, 20 k-points) on 16 vCPUs, summing to 35 min.", "r²SCAN relaxation in a fixed cell (24 atoms, 30 k-points, spin-polarised, cell with vacuum, 4 steps): 13 min on 4 vCPUs (Intel Xeon 6975P-C).", "r²SCAN single point, 4 runs (24 atoms): from 2.8 min (405 k-points) to 16 min (75 k-points, spin-polarised, cell with vacuum) on 4 vCPUs, summing to 42 min.", "r²SCAN single point, 9 runs (spin-polarised): from 95 s (24 atoms, 60 k-points, cell with vacuum) to 22 min (48 atoms, 30 k-points, cell with vacuum) on 16 vCPUs, summing to 62 min.", "Together these used 31 vCPU-hours.", "These runs were for 7 cuts of its faces together."]}}